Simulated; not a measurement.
{"formula": "Hf2InC", "space_group": "P6_3/mmc", "property": "vacancy", "of": {"defect": "C vacancy", "charge": 0}, "method": {"name": "r²SCAN supercell, relaxed in a fixed cell", "program": "dft", "known_error": "In 25 pure metals the vacancy's energy was 0.3 eV from the measured one on average and up to 1.1 eV off; no alloy or metallic compound was checked, and of magnetic compounds only two oxides, whose O vacancies were 0.3 and 0.9 eV too high."}, "notes": ["It is in a supercell of 72 atoms that repeats every 9.9 Å.", "Its cell was run without spin, so no moment was looked for.", "In the compound the chemical potential of C is at most its element's, and wherever it is lower, the vacancy costs less by as much.", "The values leave out spin–orbit coupling."], "values": {"formation_energy_with_its_atom_put_in_its_element_eV": 3.89, "the_same_with_no_atom_moved_eV": 3.98, "element_as": "graphite (space group P6_3/mmc)", "change_of_net_moment_muB": null}, "structure": {"cell": {"a": 3.314, "c": 14.784}, "sites": [["Hf", "4f", "1/3", "2/3", 0.5824], ["In", "2c", "1/3", "2/3", 0.25], ["C", "2a", 0, 0, 0]], "relaxed_in": "r²SCAN", "starting_structure": "a calculated one from the Materials Project"}, "ground_state": {"method": "r²SCAN", "program": "dft", "energy_above_hull_meV_per_atom": 0, "magnetic_order": "none"}, "notes_on_the_results": {"notes": ["Relaxing moves the nearest atoms: 6 Hf by 0.04 Å outwards.", "A learned potential (PET-OMat) gave DFT its first guess, and found no other low minimum by pushing the atoms around this vacancy."]}, "run_times": {"this_property": ["The learned potential PET-OMat, relaxations of a supercell with a vacancy (71 atoms, 1 defect position): 47 s on 16 vCPUs (AMD EPYC).", "r²SCAN relaxation in a fixed cell, 2 runs (18 k-points, 4 steps): 25 s (72 atoms) and 27 s (71 atoms) on 16 vCPUs (AMD EPYC).", "r²SCAN single point, 2 runs (8 atoms): 5 s (162 k-points) and 22 s (1,296 k-points) on 4 vCPUs (AMD EPYC).", "r²SCAN single point, 2 runs (71 atoms): 21 s (18 k-points) and 64 s (144 k-points) on 16 vCPUs (AMD EPYC).", "Together these used 51 vCPU-minutes.", "Its runs, timed or not, include those on the perfect crystal, but not any shared ones behind its element's energy."]}}